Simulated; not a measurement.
{"formula": "CrMnNi2", "space_group": "I4/mmm", "property": "plasma frequency and Fermi velocity", "method": {"name": "r²SCAN", "program": "The DFT code and BoltzTraP2 26.3.1", "known_error": "In our tests on 28 metals, its plasma frequencies missed the measured ones by 13% in the median and were mostly too high, most of all in the magnets Fe and FeSn, at 1.7 and 2.6 times the measured."}, "notes": ["BoltzTraP2 interpolated the bands from 1330 irreducible k-points. The sums over the Fermi surface are at 300 K, without spin–orbit coupling. The plasma frequency is Drude's, unscreened. All electrons are taken to have one mean free path λ, which isn't calculated. Correlations that make electrons heavier are left out.", "These are the figures of the magnetic order that is given, and can change much with that order.", "The remaining notes are on the crystal's structure and ground state.", "r²SCAN puts the magnetic metals Cr, Fe and Co too low in energy beside many of their compounds, so one that has been made can seem unstable, most of all where that element is among its competing phases.", "r²SCAN can give a metal moments that are too large, or that the real one lacks, and can choose the wrong order."], "values": {"plasma_frequency_eV": 2.85, "rms_fermi_velocity_1e5_m_per_s": 2.27, "resistivity_times_mean_free_path_1e-16_ohm_m2": 20.1, "lowest_plasma_frequency_eV": 1.53, "highest_plasma_frequency_eV": 3.32, "resistivity_times_mean_free_path_along_best_axis_1e-16_ohm_m2": 15.8, "resistivity_times_mean_free_path_along_worst_axis_1e-16_ohm_m2": 42.8}, "structure": {"cell": {"a": 3.609, "c": 7.201}, "sites": [["Cr", "2a", 0, 0, 0], ["Mn", "2b", 0, 0, 0.5], ["Ni", "4d", 0, 0.5, 0.25]], "relaxed_in": "r²SCAN", "starting_structure": "a calculated one from the Alexandria database"}, "ground_state": {"method": "r²SCAN", "program": "dft", "energy_above_hull_meV_per_atom": 20, "magnetic_order": "antiferromagnetic"}, "notes_on_the_results": {"notes": ["The plasma frequency is 3.32 eV in the ab plane and 1.53 along c, with a root mean square of 2.85. On their own k-mesh, these sums have 0.71 states per eV and atom at the Fermi level.", "The resistivity times λ is 15.8 × 10⁻¹⁶ Ω m² in the ab plane and 42.8 along c, with a harmonic mean of 20.1."]}, "run_times": {"this_property": ["r²SCAN single point with band energies, 9 runs (8 atoms, 968 k-points, spin-polarised): from 11 s (bands at 90 k-points) to 26 s (bands at 320 k-points) on 16 vCPUs (AMD EPYC), summing to 2.7 min.", "BoltzTraP2, band interpolation and Boltzmann transport, 4 runs (8 atoms, 16 bands): from 10 s (500 irreducible k-points) to 22 s (1,330 irreducible k-points) on 4 vCPUs (AMD EPYC), summing to 61 s.", "Together these used 47 vCPU-minutes."]}}